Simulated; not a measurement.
{"formula": "SnGe3O8", "space_group": "Immm", "property": "doping limits", "method": {"name": "r²SCAN supercells of the charged native defects, at one k-point, corrected for their size, and set against HSE06's band edges, with the energies of some that come near setting a limit from a larger supercell of 252 atoms", "program": "VASP 6.6.1, with our DFT code for the band edges and the permittivity, and pydefect 0.10.1 for the correction", "known_error": "Where two crystals' limits differed by 0.75 eV or more, the one with the lower value had reached the higher measured carrier density in 26 of 26 p-type pairs, mostly against three oxides, and 36 of 47 n-type ones, and in wide gaps the limits can be too hopeful by 0.7 eV or more."}, "notes": ["The limits are from vacancies of Sn, Ge and O; interstitial Sn, Ge and O; the antisites O on Ge, O on Sn, Ge on O, Sn on O, Ge on Sn and Sn on Ge. Net charges are in brackets, with any spin. With its electrons paired, each is taken at its usual charges, or, if it has none, at growing charges of both signs, up to one that is too great for it, and beyond 4 only as far as its ions' full charges lead. Unpaired electrons are tried where one of those states has a level for them. A listed state needn't be the defect's stable one anywhere in the gap, and at a high charge may include carriers that the host traps beside it. The supercell has 96 atoms, and its images lie 10.8 Å apart. There, at one mean-value k-point, away from Γ, VASP relaxed 142 defect structures with PBEsol, and then, with r²SCAN, each defect's best at each charge that it held. A relaxation stops, often at its first step in the second functional, once it is predicted to gain under 4 meV more in the first or 8 meV in the second, and that gain is counted. One that runs out of steps may have up to 50 meV left. The size correction (after Kumagai and Oba) uses a static permittivity of 10.8 to 19.6 by axis.", "A limit is the Fermi level at which the first of these native defects costs nothing, and says nothing of whether a dopant dissolves or is shallow.", "The remaining notes are on the crystal's structure and ground state.", "The gap of an oxide of Zn, Cd, In or tetravalent Sn in r²SCAN is often half the real one."], "caution": "Some of these results are doubtful; see the notes after them.", "structure": {"cell": {"a": 5.914, "b": 6.322, "c": 6.424}, "sites": [["Sn", "2a", 0, 0, 0], ["Ge", "2b", 0, 0.5, 0.5], ["Ge", "4f", 0.2527, 0.5, 0], ["O", "4i", 0, 0, 0.3144], ["O", "4j", 0.5, 0, 0.3107], ["O", "8n", 0.2667, 0.1998, 0]], "relaxed_in": "r²SCAN", "starting_structure": "an ordered model of a disordered alloy, made by putting other elements into a structure from the Materials Project or the Crystallography Open Database and relaxing it with the learned potential PET-OMat"}, "values": {"host_band_gap_eV": 3.28, "p_type_limit_above_valence_band_eV": 1.0, "n_type_limit_below_conduction_band_eV": -1.41, "growth_for_these_limits": "the best for each doping"}, "ground_state": {"method": "r²SCAN", "program": "our DFT code", "energy_above_hull_meV_per_atom": 42, "magnetic_order": "none"}, "notes_on_the_results": {"notes": ["Aligned by the mean electrostatic potential, HSE06's valence-band top lies 0.92 eV below r²SCAN's, and its conduction-band bottom 0.29 eV above r²SCAN's, whose gap is 2.07 eV with the supercell's settings. These values leave out spin–orbit coupling, which hardly changes the ground state's gap. The chemical potentials are bounded by the crystal's competing phases, calculated in our DFT code with r²SCAN at 0 K, and by O₂ at 1000 K and 1 bar, with free energies from CODATA and the NIST-JANAF tables. Any lower form of its own formula is ignored. These energies put the crystal 42 meV per atom above its competing phases of other formulas, so it is taken as level with them, which narrows the chemical potentials' range or fixes them.", "With r²SCAN, VASP also relaxed the defects that come within 0.2 eV of setting a limit in a larger supercell, of 252 atoms whose images lie 14.1 Å apart, and corrected them likewise. That changed their energies by −0.14 eV for the O vacancy (2+), −0.21 eV for the Ge vacancy (4−) and −0.07 eV for the Sn vacancy (4−). The results include those changes, while the structures and the other defects' energies are the first cell's. The first cell alone gave a p-type limit of 0.93 eV and an n-type limit of −1.47 eV. In our tests, doubling the cell once more moved such defects' pinning levels by 0.03 eV on average, either way, and by 0.16 at most.", "p-type limit: 1.00 eV, counted from the valence-band top into the gap. With the Fermi level there, the O vacancy (2+) costs nothing. This is with chemical potentials, counted from the elements at 0 K, of −3.41 eV for Sn, −3.25 eV for Ge and −1.10 eV for O, in equilibrium with O₂ gas at 1000 K and 1 bar, solid GeO₂ from the Materials Project and solid SnO₂ from the Materials Project.", "In that growth, with the Fermi level at the valence-band top, the formation energies, in the order in which the donors would pin it, are −1.99 eV for the O vacancy (2+), −2.02 eV for interstitial Ge (4+), −1.23 eV for interstitial Sn (4+), −0.77 eV for Ge on O (4+), −0.37 eV for Sn on O (4+), −0.36 eV for Sn on O (5+, spin 1/2), −0.05 eV for Sn on O (6+), 0.15 eV for Ge on O (6+), 0.10 eV for interstitial Ge (3+, spin 1/2), 0.29 eV for Ge on O (5+, spin 1/2), 1.70 eV for Ge on O (3+, spin 1/2), 2.06 eV for interstitial Sn (3+, spin 1/2), 2.54 eV for Sn on O (3+, spin 1/2), 1.84 eV for interstitial Ge (2+), 3.99 eV for Ge on O (2+), 4.22 eV for interstitial Sn (2+), 5.01 eV for Sn on O (2+), 10.21 eV for O on Sn (2+), 7.06 eV for Ge on O (+, spin 1/2), 8.01 eV for Sn on O (+, spin 1/2), 8.71 eV for O on Sn (+, spin 1/2) and 9.04 eV for O on Ge (+, spin 1/2). Where a defect costs more at a greater charge, by these energies it never takes that charge with the Fermi level in the gap. Around the O vacancy (2+), its 3 nearest Ge (at first 1.93 to 2.00 Å away) move about 0.25 Å outwards.", "n-type limit: −1.41 eV, counted from the conduction-band bottom into the gap, and so inside the band. Only with the Fermi level there would the Ge vacancy (4−) cost nothing. This is with chemical potentials, counted from the elements at 0 K, of −0.15 eV for Sn, 0.00 eV for Ge and −2.73 eV for O, in equilibrium with elemental Ge, solid GeO₂ from the Materials Project and solid SnO₂ from the Materials Project.", "In that growth, with the Fermi level at the conduction-band bottom, the formation energies, in the order in which the acceptors would pin it, are 5.66 eV for the Ge vacancy (4−), 6.21 eV for the Sn vacancy (4−), 6.86 eV for the Ge vacancy (3−, spin 1/2), 7.15 eV for the Sn vacancy (3−, spin 1/2), 11.79 eV for O on Ge (4−), 5.90 eV for interstitial O (2−), 11.11 eV for O on Ge (3−, spin 1/2), 11.41 eV for O on Sn (3−, spin 1/2), 11.25 eV for O on Ge (2−), 11.68 eV for O on Sn (2−), 6.16 eV for interstitial O (−, spin 1/2), 12.64 eV for O on Ge (−, spin 1/2) and 12.70 eV for O on Sn (−, spin 1/2). Where a defect costs more at a greater charge, by these energies it never takes that charge with the Fermi level in the gap. For O on Sn (4−) there is only a rough estimate from PBEsol, by which it would pin the Fermi level later. Around the Ge vacancy (4−), its 6 nearest O (at first 1.87 to 2.00 Å away) move about 0.15 Å outwards.", "HSE06 often falls short in a gap this wide. DD-RSH-CAM, a hybrid whose exact exchange follows the crystal's screening in r²SCAN, puts the band edges 4.6 eV apart, by our DFT code and without spin–orbit coupling. In oxides that is often 0.5 eV or more too wide. With its edges in place of HSE06's, the same defects would give a p-type limit of 2.04 eV and an n-type limit of −1.14 eV. In our tests on four oxides and nitrides, published n-type limits lay within about 0.2 eV of DD-RSH-CAM's, and three p-type ones between the two hybrids'.", "O on Ge (2+), O on Sn (4+) and O on Sn (3+) are left out, since each doesn't hold that charge here, and takes electrons from the valence band or from distant atoms. O on Ge (6−), O on Ge (5−), O on Sn (6−), O on Sn (5−), Ge on O (2−), Ge on O (−), Ge on Sn (2−), Ge on Sn (−), Sn on O (2−), Sn on O (−), Sn on Ge (2−) and Sn on Ge (−) are left out, since each doesn't hold that charge here, and gives electrons to the conduction band or to distant atoms. Whether a defect holds a charge was tested only in PBEsol or r²SCAN, so a state that is left out might be held with the Fermi level between r²SCAN's band edge and HSE06's. The n-type limit lies beyond r²SCAN's own band edge, so such a state could pin the Fermi level sooner. A hole or an electron in a wide orbital that is made of a band's own states is taken to move with that band's edge from r²SCAN to HSE06. The formation energies above include that change, which is 1.84 eV for O on Sn (2+). Far inside a band, a charge state that wasn't calculated can form first. So may one that the defect doesn't hold at the band's edge. Such a limit can therefore be too hopeful, by up to about 1 eV."]}, "run_times": {"this_property": ["Our DFT code, r²SCAN single point (12 atoms, 72 k-points): 5 s on 4 vCPUs (Intel Xeon 6975P-C).", "Our DFT code, HSE06 single point (12 atoms, 108 k-points): 17 s on 16 vCPUs (AMD EPYC).", "Our DFT code, r²SCAN single point with band energies (12 atoms, 192 k-points, bands at 4 k-points): 6 s on 4 vCPUs (AMD EPYC 9R45).", "Our DFT code, r²SCAN DFPT Γ-point phonons, permittivity and Born charges with their ground state (12 atoms, 5×5×5 k-mesh, further k-points of its own for the field's response): 95 s on 4 vCPUs (Intel Xeon 6975P-C).", "pydefect, finite-size charge corrections, 180 runs: 2 to 4 s each on 4 vCPUs, summing to 7.1 min.", "Our DFT code, r²SCAN DFPT permittivity and Born charges with their ground state (12 atoms, 5×5×5 k-mesh, further k-points of its own for the field's response): 19 s on 16 vCPUs (AMD EPYC).", "Our DFT code, RPA@r²SCAN dielectric matrix at one q-point with its ground state (12 atoms, 4 k-points, 1,078 empty bands, 150 eV screening cutoff): 12 s on 16 vCPUs (AMD EPYC).", "Our DFT code, DD-RSH-CAM single point (12 atoms, 108 k-points): 33 s on 16 vCPUs (AMD EPYC).", "Its runs, timed or not, include those on the perfect crystal, and any on an element, but not those behind its hull of competing phases."]}}